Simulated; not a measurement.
{"film": "amorphous silicon oxycarbide with 9% C and no H", "guest": "Rh", "charge": "0", "method": "Plane-wave PAW DFT in our DFT code, at Γ, in fixed periodic cells with one added atom of the guest. Many starts were proposed by a learned potential, and r²SCAN found every structure here, with a cutoff of 330 eV, coarse grids and a held total spin. Energies are single points at those structures, with a free spin and the program's search for lower electronic states, in r²SCAN, r²SCAN+rVV10 and PBEsol at 570 eV, and in HSE06 and DD-PBE0 at 510 eV. (The cutoffs are smooth, and the program's warnings quote their upper ends, 10% higher.) Another method may prefer another site, spin or path than r²SCAN's. DD-PBE0 is PBE0 with 1/ε∞ of exact exchange, here 0.39. A full shell with a wide gap was tested for a magnetic state only in r²SCAN. There is no spin–orbit coupling, and no thermal or zero-point term. A cell's highest filled and lowest empty Kohn–Sham levels are given where they lie at the guest, shifted for its images, which can put them outside the gap.", "cells": "The film is modelled by 5 periodic cells, with no surface, which were chosen from 12 for a low energy and a wide gap. Each was built from chosen groups, with no dangling bond, by Wooten, Winer and Weaire's bond switching on our own rough springs, at a chosen 2.3 g/cm³, so its chemistry is assumed, and a deposited film has more defects. The learned potential PET-MAD-S 1.6 then relaxed each, with or without a brief anneal, and kept whichever of 50 or more local disturbances lowered it, and r²SCAN+rVV10 relaxed it to zero stress. This record uses 3 of them.", "check_against_measurements": "This film and charge haven't been checked. In the method's main check, which it missed, singly charged ions' barriers in SiO₂ and As₂Se₃ were about a quarter too low. Six looser comparisons were from 56% too low to 31% too high, and four disputed or doubtful measurements were missed by factors of 2 to 9.", "known_errors": "Cells' barriers scatter by a median 21% of their mean. A missed chain leaves a barrier too high, and a missed site too low. Searched twice as hard from another seed, 11 barriers under 2.8 eV moved by a mean of 7% (37% at worst). Higher ones are usually too high: 11 moved by a mean of 12% (39% at worst), mostly downwards. The RPA, at r²SCAN's structures, differed from 113 full shells' barriers by a mean of 4%, and VASP's r²SCAN from 14 barriers by 1%. In cells four times as large, 9 barriers at charge +1 moved by a mean of 1.4%, and 3 other saddles weren't found again. Real films have rarer and deeper traps, and other defects, than a few small cells do.", "film_alone": {"atoms_in_a_cell": {"Si": 42, "C": 10, "O": 64}, "density_g_per_cm3": 2.38, "r²SCAN_permittivity_at_Γ_as_a_median_of_three_cells": {"static": 4.67, "optical": 2.57}, "gap_at_Γ_eV": {"r²SCAN": 5.34, "r²SCAN+rVV10": 5.29, "PBEsol": 4.69, "HSE06": 6.15, "DD-PBE0": 8.11}}, "definitions": "A cell's barrier is the highest top on the lowest chain of hops found that takes the guest from its lowest site to a site at least 10 Å away, and counts from the lowest site. The search, in r²SCAN, pulled the guest from the low sites in many directions, ran elastic bands between some of them, converged the saddles that mattered, and relaxed to both sides of each. The other methods were run only at the first site and r²SCAN's one or two highest tops, so they can miss their own highest. It's that atom's own barrier, with no field and no other defect. The charge is the whole cell's, and the barrier has no correction for its images. The film's strain energy is that of its atoms as they stand, with the guest taken away, over the untouched film. Its lasting change compares the last site with the first, each emptied and relaxed. Two of the film's atoms count as bonded up to 0.33 Å over their covalent radii's sum, unless both are Si, Ge, B or P and they share two or more N, O or C neighbours. A bond is listed as broken or made only if their distance also changes by over 0.5 Å, and a metal's contacts with metals, Si or Ge aren't listed.", "this_charge's_mean_energy_over_the_stablest_at_mid-gap_eV": {"r²SCAN": 0.0, "HSE06": 0.0}, "mean_barrier_eV": {"r²SCAN": 2.26, "r²SCAN+rVV10": 2.29, "PBEsol": 2.6, "HSE06": 2.06, "DD-PBE0": 1.94}, "methods_spread_percent_of_r²SCAN's": 29, "methods_agree_on_the_cells'_order": true, "rates": {"about": "log₁₀ of the rate a second of such a move, from each method's mean barrier, with an assumed prefactor of 10¹³ a second, no field, and the film and the charge unchanged. An error of 0.2 eV is 1.5 powers of ten at 400 °C.", "100 °C": {"r²SCAN": -17.5, "r²SCAN+rVV10": -17.9, "PBEsol": -22.1, "HSE06": -14.8, "DD-PBE0": -13.2, "r²SCAN's_slowest_and_fastest_cells": [-23.8, -12.0]}, "400 °C": {"r²SCAN": -3.9, "r²SCAN+rVV10": -4.1, "PBEsol": -6.5, "HSE06": -2.4, "DD-PBE0": -1.5, "r²SCAN's_slowest_and_fastest_cells": [-7.4, -0.9]}}, "by_cell": {"cell 1": {"search": "169 pulls and 15 bands met 74 sites and 12 converged saddles, in 4,941 force calls, of which the last 3,971 gained little or nothing.", "barrier_eV": {"r²SCAN": 2.2, "r²SCAN+rVV10": 2.26, "PBEsol": 2.65, "HSE06": 2.0, "DD-PBE0": 1.81}, "r²SCAN": {"lowest_site": {"film's_bonds_changed": {"broken": {"Si–C": 2}}, "neighbours_Å": "C 2.06, Si 2.19, O 2.31, Si 2.39, O 2.42, C 2.74", "guest's_Bader_charge_e": -0.44, "cell's_moment_μB": 1.0, "guest's_Hirshfeld_moment_μB": 0.53, "highest_filled_level": {"over_the_film's_valence_edge_eV": 2.13, "share_on_the_guest": 0.38}, "lowest_empty_level": {"over_the_film's_valence_edge_eV": 3.36, "share_on_the_guest": 0.47}, "film's_strain_energy_eV": 4.58, "atoms_within_3.6_Å_of_the_guest_xyz": "C -1.71 1.02 0.55; Si 2.08 0.67 -0.05; O 2.06 -0.96 -0.42; Si 0.39 1.86 -1.45; O -0.95 -1.01 -1.99; Si -1.20 0.49 2.25; C 0.50 1.03 2.49; O -1.28 -1.16 2.20; O 2.06 1.72 -1.32; Si -3.16 0.25 -0.19; O -0.21 1.36 -2.89; Si -0.19 -0.23 -3.21; Si -1.57 2.80 0.33; O 0.66 -2.89 1.46; O -2.98 -1.38 -0.43; O 3.12 1.15 1.07; Si -2.30 -1.95 -1.78; O 1.38 -0.60 -3.17; Si 2.29 -2.46 -1.13"}, "highest_top": {"distance_from_the_lowest_site_Å": 6.6, "film's_bonds_changed_since_then": {"made": {"Si–C": 2}}, "neighbours_Å": "O 2.22, Si 2.46", "guest's_Bader_charge_e": 0.12, "cell's_moment_μB": 1.0, "guest's_Hirshfeld_moment_μB": 1.05, "highest_filled_level": {"over_the_film's_valence_edge_eV": 3.05, "share_on_the_guest": 0.9}, "lowest_empty_level": {"over_the_film's_valence_edge_eV": 4.29, "share_on_the_guest": 0.87}, "film's_strain_energy_eV": 0.86, "atoms_within_3.6_Å_of_the_guest_xyz": "O -0.35 0.00 -2.19; Si -0.87 -1.52 -1.73; O 1.91 -1.67 0.87; O 0.51 -2.39 -1.52; Si 1.09 -2.77 -0.07; O -2.22 -1.94 -0.89; O -0.17 -3.07 0.91; O 1.74 1.37 -2.55; Si 0.82 0.30 -3.31"}, "hops": [{"top_eV": 2.06, "neighbours_at_the_top_Å": "C 2.08, Si 2.20, O 2.22, Si 2.30, O 2.49, O 2.52", "next_site_eV": 1.08, "neighbours_there_Å": "Si 2.15, Si 2.19, C 2.24, O 2.32, C 2.39", "guest_moves_Å": 3.1, "film's_largest_move_Å": 1.0, "lesser_sites_passed": 1}, {"top_eV": 2.01, "neighbours_at_the_top_Å": "O 2.11, O 2.28, Si 2.31, O 2.42, O 2.57, Si 2.59", "next_site_eV": 1.27, "neighbours_there_Å": "O 2.07, O 2.16, O 2.31, Si 2.50", "guest_moves_Å": 1.6, "film's_largest_move_Å": 0.9, "lesser_sites_passed": 1}, {"top_eV": 2.01, "neighbours_at_the_top_Å": "O 2.11, O 2.23, O 2.65", "next_site_eV": 1.48, "neighbours_there_Å": "O 2.03, O 2.33, Si 2.35, O 2.67", "guest_moves_Å": 1.4, "film's_largest_move_Å": 0.8}, {"top_eV": 2.2, "neighbours_at_the_top_Å": "O 2.22, Si 2.46", "next_site_eV": 0.95, "neighbours_there_Å": "O 2.13, Si 2.30, O 2.38, O 2.38, O 2.40", "guest_moves_Å": 5.1, "film's_largest_move_Å": 0.9, "lesser_sites_passed": 2}], "film's_bonds_changed_at_the_end": {"made": {"Si–C": 2}}, "lasting_change_in_the_film_eV": 0.0}}, "cell 2": {"search": "234 pulls and 11 bands met 96 sites and 23 converged saddles, in 7,932 force calls, of which the last 3,738 gained little or nothing.", "barrier_eV": {"r²SCAN": 1.85, "r²SCAN+rVV10": 1.88, "PBEsol": 2.2, "HSE06": 1.67, "DD-PBE0": 1.62}, "r²SCAN": {"lowest_site": {"film's_bonds_changed": {"broken": {"Si–C": 1}}, "neighbours_Å": "C 2.14, Si 2.21, O 2.32, O 2.41, Si 2.42, O 2.45", "guest's_Bader_charge_e": -0.22, "cell's_moment_μB": 1.0, "guest's_Hirshfeld_moment_μB": 0.86, "highest_filled_level": {"over_the_film's_valence_edge_eV": 1.25, "share_on_the_guest": 0.51}, "lowest_empty_level": {"over_the_film's_valence_edge_eV": 3.15, "share_on_the_guest": 0.77}, "film's_strain_energy_eV": 2.38, "atoms_within_3.6_Å_of_the_guest_xyz": "C 0.38 0.39 -2.07; Si 2.14 0.54 0.17; O -2.13 -0.71 -0.60; O -0.61 0.56 2.26; Si -1.49 0.19 -1.91; O -0.57 2.34 0.45; O 2.12 0.80 1.82; Si -1.42 1.92 1.77; Si 0.95 0.44 2.89; Si 1.10 2.07 -2.02; O 3.07 -0.75 -0.20; Si -1.27 3.00 -0.90; C 2.65 1.98 -0.93; C -2.50 1.83 -1.49; Si 1.45 -0.67 -3.18"}, "highest_top": {"distance_from_the_lowest_site_Å": 5.5, "film's_bonds_changed_since_then": {"made": {"Si–C": 1}}, "neighbours_Å": "O 2.22, O 2.25", "guest's_Bader_charge_e": 0.09, "cell's_moment_μB": 1.0, "guest's_Hirshfeld_moment_μB": 1.03, "highest_filled_level": {"over_the_film's_valence_edge_eV": 3.71, "share_on_the_guest": 0.85}, "film's_strain_energy_eV": 0.2, "atoms_within_3.6_Å_of_the_guest_xyz": "O 0.63 -0.08 2.12; O -2.20 -0.38 -0.28; Si -0.43 -1.34 2.47; Si -2.80 -0.03 1.22; O -1.96 -0.76 2.38; O -0.46 -2.74 1.61; Si -2.53 -1.61 -1.33; O -2.68 1.57 1.35; Si 1.70 0.95 2.87; O 0.25 2.05 -2.83; O -1.73 -1.49 -2.74"}, "hops": [{"top_eV": 1.81, "neighbours_at_the_top_Å": "Si 2.12, C 2.15, O 2.19, Si 2.24, C 2.46, O 2.52", "next_site_eV": 0.63, "neighbours_there_Å": "C 2.08, Si 2.32, Si 2.33, O 2.35, O 2.44, O 2.59", "guest_moves_Å": 3.4, "film's_largest_move_Å": 1.0, "lesser_sites_passed": 1}, {"top_eV": 1.8, "neighbours_at_the_top_Å": "O 2.09, O 2.39, Si 2.46, O 2.62", "next_site_eV": 0.82, "neighbours_there_Å": "O 1.95, Si 2.22, O 2.65", "guest_moves_Å": 3.9, "film's_largest_move_Å": 1.0, "lesser_sites_passed": 2}, {"top_eV": 1.85, "neighbours_at_the_top_Å": "O 2.22, O 2.25", "next_site_eV": 0.74, "neighbours_there_Å": "O 2.00, Si 2.22, O 2.44", "guest_moves_Å": 4.4, "film's_largest_move_Å": 1.5}, {"top_eV": 1.34, "neighbours_at_the_top_Å": "O 2.20, Si 2.36, O 2.53, O 2.60, O 2.64", "next_site_eV": 1.16, "neighbours_there_Å": "O 2.21, O 2.22, Si 2.35, Si 2.44, O 2.66", "guest_moves_Å": 1.7, "film's_largest_move_Å": 0.9, "lesser_sites_passed": 1}, {"top_eV": 1.68, "neighbours_at_the_top_Å": "O 2.27, O 2.37, Si 2.38, O 2.59, O 2.59", "next_site_eV": 1.41, "neighbours_there_Å": "O 2.12, Si 2.31, O 2.38, O 2.52", "guest_moves_Å": 1.5, "film's_largest_move_Å": 0.3, "lesser_sites_passed": 1}, {"top_eV": 1.82, "neighbours_at_the_top_Å": "O 2.10, O 2.12", "next_site_eV": 0.91, "neighbours_there_Å": "O 2.08, O 2.23, Si 2.24, O 2.54", "guest_moves_Å": 4.2, "film's_largest_move_Å": 0.4, "lesser_sites_passed": 1}], "film's_bonds_changed_at_the_end": {"made": {"Si–C": 1}}, "lasting_change_in_the_film_eV": 0.0}}, "cell 3": {"search": "165 pulls and 11 bands met 83 sites and 20 converged saddles, in 6,329 force calls, of which the last 4,139 gained little or nothing.", "barrier_eV": {"r²SCAN": 2.72, "r²SCAN+rVV10": 2.75, "PBEsol": 2.94, "HSE06": 2.51, "DD-PBE0": 2.4}, "r²SCAN": {"lowest_site": {"film's_bonds_changed": {"broken": {"Si–C": 2}}, "neighbours_Å": "C 2.06, Si 2.13, C 2.31, O 2.44", "guest's_Bader_charge_e": -0.27, "cell's_moment_μB": 1.0, "guest's_Hirshfeld_moment_μB": 0.63, "highest_filled_level": {"over_the_film's_valence_edge_eV": 2.27, "share_on_the_guest": 0.43}, "lowest_empty_level": {"over_the_film's_valence_edge_eV": 3.49, "share_on_the_guest": 0.55}, "film's_strain_energy_eV": 3.82, "atoms_within_3.6_Å_of_the_guest_xyz": "C 0.10 1.88 0.83; Si 0.84 -0.52 1.89; C -2.25 -0.48 0.22; O -1.26 1.35 -1.59; Si -1.19 2.46 -0.33; Si -2.30 0.02 -1.54; O -0.68 -2.54 1.16; Si -0.38 1.64 2.60; Si 1.79 2.54 0.68; O -1.64 -1.15 -2.55; O 0.47 0.34 3.19; Si -2.27 -2.15 0.87; Si -2.90 0.82 1.38; O 2.71 1.89 -0.52; O 1.88 -1.66 2.27; O 1.80 -2.91 -0.28; O -1.93 1.14 2.69"}, "highest_top": {"distance_from_the_lowest_site_Å": 6.8, "film's_bonds_changed_since_then": {"made": {"Si–C": 2}}, "neighbours_Å": "O 2.01, Si 2.32, O 2.65", "guest's_Bader_charge_e": 0.1, "cell's_moment_μB": 1.0, "guest's_Hirshfeld_moment_μB": 1.01, "highest_filled_level": {"over_the_film's_valence_edge_eV": 2.26, "share_on_the_guest": 0.83}, "lowest_empty_level": {"over_the_film's_valence_edge_eV": 3.37, "share_on_the_guest": 0.88}, "film's_strain_energy_eV": 2.26, "atoms_within_3.6_Å_of_the_guest_xyz": "O 1.52 0.41 1.25; Si -0.22 0.86 2.14; O -1.20 -1.77 -1.57; O -1.87 0.92 1.77; Si 2.54 -0.88 1.34; O 0.02 -0.38 3.20; O -3.13 -0.29 -0.99; O 2.10 -2.44 1.17; O 1.12 -2.91 -1.66; Si -0.45 -3.24 -1.49"}, "hops": [{"top_eV": 0.82, "neighbours_at_the_top_Å": "Si 2.11, C 2.25, O 2.30, C 2.57", "next_site_eV": 0.49, "neighbours_there_Å": "Si 2.19, C 2.21, O 2.24, O 2.53, Si 2.55, O 2.61", "guest_moves_Å": 1.2, "film's_largest_move_Å": 1.1}, {"top_eV": 1.76, "neighbours_at_the_top_Å": "O 2.13, O 2.23, Si 2.85", "next_site_eV": 1.14, "neighbours_there_Å": "O 1.95, Si 2.19, O 2.24", "guest_moves_Å": 2.4, "film's_largest_move_Å": 1.1, "lesser_sites_passed": 2}, {"top_eV": 1.95, "neighbours_at_the_top_Å": "Si 2.21, O 2.34, O 2.50, O 2.51", "next_site_eV": 1.17, "neighbours_there_Å": "O 1.94, Si 2.21", "guest_moves_Å": 2.2, "film's_largest_move_Å": 1.0}, {"top_eV": 2.72, "neighbours_at_the_top_Å": "O 2.01, Si 2.32, O 2.65", "next_site_eV": 0.97, "neighbours_there_Å": "O 1.98, Si 2.21", "guest_moves_Å": 2.1, "film's_largest_move_Å": 1.8, "lesser_sites_passed": 1}, {"top_eV": 2.32, "neighbours_at_the_top_Å": "O 2.26, Si 2.89", "next_site_eV": 0.93, "neighbours_there_Å": "O 2.01, O 2.09, Si 2.32, Si 2.46", "guest_moves_Å": 3.8, "film's_largest_move_Å": 0.9, "lesser_sites_passed": 1}], "film's_bonds_changed_at_the_end": {"made": {"Si–C": 2}}, "lasting_change_in_the_film_eV": 0.0}}}, "run_times": ["further relaxations at one charge, in r²SCAN at the searches' cutoff, in our DFT code, 3 runs (117 atoms): 127 to 154 s each on one H100.", "a stretch of the search for hops, in r²SCAN at the searches' cutoff, in our DFT code, 3 runs (117 atoms): 1,543 to 2,488 s each on one H100.", "bands that could complete a lower chain, in r²SCAN at the searches' cutoff, in our DFT code, 2 runs (117 atoms): 149 to 150 s each on one H100.", "single points in r²SCAN, with the search for lower states, in our DFT code, 9 runs (116 to 117 atoms): 151 to 1,992 s each on 8 vCPUs (AMD EPYC, AMD EPYC 9755, Intel Xeon).", "single points in r²SCAN, then r²SCAN+rVV10, then PBEsol, with the search for lower states, in our DFT code, 8 runs (117 atoms): 160 to 370 s each on 8 vCPUs (AMD EPYC, AMD EPYC 9755).", "single points in HSE06, then DD-PBE0, with the search for lower states, in our DFT code, 8 runs (117 atoms): 25 to 47 s each on one H100.", "relaxations of the film with the guest taken out, in r²SCAN at the searches' cutoff, in our DFT code, 3 runs (116 atoms): 203 to 359 s each on 4 vCPUs (AMD EPYC, Intel Xeon)."]}